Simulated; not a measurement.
{"formula": "Li3N", "space_group": "P6_3/mmc", "property": "effective masses", "method": {"name": "r²SCAN without spin–orbit coupling or phonons, as the bare bands' conductivity masses, averaged over each edge's carriers at 300 K", "program": "The DFT code and BoltzTraP2 26.3.1", "known_error": "In our tests against HSE06 with spin–orbit coupling, r²SCAN's mean masses were 8% off for the electrons of 12 semiconductors and 13% off for the holes of nine, which were mostly too light."}, "notes": ["A carrier's mass is the harmonic mean over directions.", "The distance to the next band is the least at one k-point, among the states within 0.1 eV of the edge.", "The remaining notes are on the crystal's structure and ground state.", "A real form can lie above another if it is made at high pressure or temperature. DFT can also misrank two forms, as r²SCAN puts rutile above anatase, and hcp Co above bcc.", "The gap in r²SCAN is typically 20 to 30% too narrow, by our tests."], "caution": "The crystal's structure or ground state is in some doubt; see the notes after the results.", "structure": {"cell": {"a": 3.523, "c": 6.267}, "sites": [["Li", "2b", 0, 0, 0.25], ["Li", "4f", "1/3", "2/3", 0.5773], ["N", "2c", "1/3", "2/3", 0.25]], "relaxed_in": "r²SCAN", "starting_structure": "a calculated one from the Materials Project"}, "values": {"electron_mass_mₑ": 0.37, "electron_masses_by_direction_mₑ": {"in the ab plane": 0.44, "along c": 0.28}, "electron_density_of_states_mass_mₑ": 0.59, "effective_density_of_conduction_states_at_300_K_per_cm3": 1.1e+19, "conduction_bottom_at": "K", "distance_to_the_next_conduction_band_eV": 4.5, "hole_mass_mₑ": 2.0, "hole_masses_by_direction_mₑ": {"in the ab plane": 1.6, "along c": 3.6}, "hole_density_of_states_mass_mₑ": 3.5, "effective_density_of_valence_states_at_300_K_per_cm3": 1.7e+20, "valence_top_at": "Γ", "distance_to_the_next_valence_band_eV": 0.0}, "ground_state": {"method": "r²SCAN", "program": "dft", "energy_above_hull_meV_per_atom": 8, "magnetic_order": "none"}, "notes_on_the_results": {"notes": ["Two bands meet at the valence top.", "The remaining notes are on the crystal's structure and ground state.", "The crystal lies 8 meV per atom above another structure of this formula, a measured one (COD 4311893) in space group P6/mmm."]}, "run_times": {"this_property": ["r²SCAN single point with band energies, 6 runs (8 atoms, 196 k-points): from 6 s (bands at 128 k-points) to 9 s (bands at 320 k-points) on 4 vCPUs (AMD EPYC), summing to 43 s.", "BoltzTraP2, band interpolation and Boltzmann transport (8 atoms, 5 bands, 306 irreducible k-points): 56 s on 4 vCPUs (AMD EPYC).", "Together these used 6.6 vCPU-minutes."]}}